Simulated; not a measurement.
{"formula": "Y2Fe3Ru", "space_group": "P6_3/mmc", "property": "optical response and colour of a metal", "method": {"name": "r²SCAN", "program": "dft", "known_error": "In our tests on 21 metals, its reflectance near 633 nm missed the measured one by 4 percentage points in the median, but by 19 to 28 in copper, TiN and AuAl₂, and in an earlier test by 38 in VN."}, "notes": ["The spectrum is that of independent particles, without local fields or spin–orbit coupling. The free electrons' damping isn't calculated, but taken as 0.1 eV. The transitions between bands are smeared by 0.1 eV, and their lifetimes, which would smooth peaks and dips, are left out.", "A reflectance is a flat surface's at normal incidence, and the colour is that of its mirror reflection in daylight. They and ε are means over polarisations. The film is free-standing and has that mean ε, and the sunlight is AM1.5G. The sphere is far smaller than the wavelength, and a value for a range is a mean over photon energy. The dip is the lowest clear local minimum from 390 to 750 nm, and its place is only rough.", "These are the figures of the magnetic order that is given, and can change much with that order. The plasma energy and colour can be far off if the moments are false.", "The lowest plasmon is taken as the first energy at which ε₁ rises through zero with an ε₂ under 2, or under 5 if that zero is sharp. The strongest peak of energy loss can lie far higher. Over 8 eV ε₁ often grazes zero, so the plasmon can be many eV wide, and another zero could have counted. Its energy hasn't been tested against measurement.", "The remaining notes are on the crystal's structure and ground state.", "r²SCAN puts the magnetic metals Cr, Fe and Co too low in energy beside many of their compounds, so one that has been made can seem unstable, most of all where that element is among its competing phases.", "r²SCAN can give a metal moments that are too large, or that the real one lacks, and can choose the wrong order."], "values": {"unscreened_plasma_energy_of_free_electrons_eV": 2.61, "least_unscreened_plasma_energy_over_polarisations_eV": 2.36, "polarisation_of_plasmon_and_onset": "along c", "lowest_plasmon_eV": 8.37, "interband_onset_eV": null, "reflectance_percent": {"450 nm": 52, "550 nm": 54, "633 nm": 56, "650 nm": 57}, "permittivity_at_633_nm": {"ε1": -1.6, "ε2": 21}, "dip_in_reflectance": {"wavelength_nm": 420, "reflectance_percent": 51}, "interband_ε2": {"0.5 eV": 58, "0.75 eV": 60, "1 eV": 50, "1.25 eV": 34, "1.5 eV": 30, "2 eV": 20, "3 eV": 16, "5 eV": 5.7}, "plasmonic_quality_−ε1/ε2_at_633_nm": 0.08, "colour_CIELAB": {"L*": 79, "a*": 0, "b*": 2, "C*": 2}, "sunlight_absorbed_by_an_opaque_piece_percent": 41, "daylight_through_a_10_nm_film_percent": 22, "width_of_hyperbolic_range_eV": 0.0, "absorption_of_a_small_sphere_in_water_um2_per_um3": {"400 to 700 nm": 14, "700 to 1350 nm": 4.4}, "mean_interband_ε2_from_800_to_2500_nm": 46}, "structure": {"cell": {"a": 5.205, "c": 8.761}, "sites": [["Y", "4f", "1/3", "2/3", 0.0635], ["Fe", "6h", 0.8347, 0.6694, 0.25], ["Ru", "2a", 0, 0, 0]], "relaxed_in": "r²SCAN", "starting_structure": "a calculated one from the Alexandria database"}, "ground_state": {"method": "r²SCAN", "program": "dft", "energy_above_hull_meV_per_atom": 77, "magnetic_order": "ferromagnetic"}, "notes_on_the_results": {"notes": ["The free electrons' plasma energy is 2.61 eV (2.4 across c and 3.1 along c). The plasmon is given for light polarised along c, where the crystal conducts best. That polarisation's ε₁ first rises through zero at 0.37 eV, but with an ε₂ of 70 that is too damped to count as a plasmon. The lowest zero that is sharp, or has little loss, is the plasmon at 8.37 eV.", "For light polarised along c, the ε₂ of the transitions between bands is already over 1 at 0.3 eV, the lowest energy that is looked at, so no onset is given. A clear window, in which it stays under 1 just above the plasmon, is looked for only where the plasmon lies under 5 eV.", "At 633 nm, depending on the polarisation, it reflects 54% across c and 58% along c, a contrast of 4 points.", "The absorption of a small sphere of it in water has no strong, clear peak between 0.5 and 5 eV, but rises to 91 μm² per μm³ by 5 eV. The sphere's plasmon needs ε₁ near −3.5 and a small ε₂.", "From 2.01 eV to 3.13 eV, ε₁ is negative for one polarisation and positive for another, and that is the widest of several such stretches. But to count as hyperbolic it has to be larger in size than ε₂ in both, and no such range is 0.05 eV wide. Within that stretch it comes nearest at 2.80 eV, where ε is 1.7 + 17i across c and −4.8 + 14i along c."]}, "run_times": {"this_property": ["r²SCAN single point with independent-particle optics (12 atoms, 600 k-points, 215 bands, k·p interpolation between the k-points, spin-polarised): 1.9 min on 16 vCPUs (Intel Xeon)."]}}